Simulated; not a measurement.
{"formula": "BiCuOTe", "space_group": "P4/nmm", "property": "refractive index and optical absorption", "method": {"name": "r²SCAN by independent particles, moved to HSE06's gap, without excitons, local fields, phonons or spin–orbit coupling", "program": "dft", "known_error": "In our test on PbTe, whose gap spin–orbit coupling nearly closes, this method falsely made it a solar cell of 28% efficiency."}, "notes": ["The onsets share the error of HSE06's gap. In our tests on 80 compounds of Cu or Ag, HSE06 missed the measured gap by 0.35 eV on average, and was usually too narrow.", "The remaining notes are on the crystal's structure and ground state.", "r²SCAN puts Cu's and Ag's filled d levels too high, so such a compound's gap is typically 0.6 to 1.1 eV too narrow, and can close."], "caution": "Some of these results are doubtful; see the notes after them.", "values": {"refractive_index_at_long_wavelengths": 3.83, "electronic_permittivity": 14.7, "refractive_index_at_589_nm": 4.14, "refractive_index_at_589_nm_by_polarisation": {"across c": 4.09, "along c": 4.25}, "birefringence_at_long_wavelengths": 0.147, "birefringence_at_589_nm": 0.163, "abbe_number": null, "onset_of_direct_absorption_at_1_per_μm_eV": 0.9, "onset_above_band_gap_eV": 0.46, "onset_of_direct_absorption_at_10_per_μm_eV": 1.59, "direct_absorption_at_589_nm_per_μm": 29, "efficiency_of_an_ideal_solar_cell_0.5_μm_thick_by_direct_absorption_percent": 8.6}, "structure": {"origin_choice": 2, "cell": {"a": 4.026, "c": 9.644}, "sites": [["Bi", "2c", 0.25, 0.25, 0.3741], ["Cu", "2a", 0.75, 0.25, 0], ["O", "2b", 0.75, 0.25, 0.5], ["Te", "2c", 0.25, 0.25, 0.8219]], "relaxed_in": "r²SCAN", "starting_structure": "a calculated one from the Materials Project"}, "ground_state": {"method": "r²SCAN", "program": "dft", "energy_above_hull_meV_per_atom": 24, "magnetic_order": "none"}, "notes_on_the_results": {"notes": ["Spin–orbit coupling takes much of HSE06's least direct gap, so this spectrum, which lacks it, may be far from the real one.", "Every transition is moved up by 0.37 eV, which makes the least direct gap 0.74 eV, as in HSE06. The band gap in HSE06 is 0.43 eV, and without phonons nothing is absorbed between the two.", "The transition across r²SCAN's least direct gap, at Z, is forbidden or nearly so: its Kane energy 2|p|²/m is under 0.01 eV. The first transition at that point whose mean Kane energy is 1 eV or more lies 0.34 eV higher.", "Some polarisation reaches 1 per μm at 0.85 eV, and at 1.26 eV all of them do, a spread of 0.41 eV. By axis, it is first reached at 0.85 eV across c and 1.26 eV along c.", "Up to 8 eV, the mean ε₂, smoothed, has peaks of 18 at 3.0 eV and 12 at 6.2 eV.", "Light of 589 nm lies above the direct gap, so the index there is the real part of a complex one, which we haven't tested and which can change fast with the wavelength. The mean index doesn't rise from 656 nm to 486, where it is 4.70 and 4.26, so it has no Abbe number.", "Sunlight (AM1.5G) offers 66.8 mA/cm² above the band gap of 0.43 eV, of which a film 500 nm thick on a mirror, with no reflection at its front, absorbs 52.3. With only the radiative loss of a perfect absorber with that gap, a film's efficiency would be 8.6%. That is as uncertain as the absorption near the edge.", "The shift exceeds the gap that it corrects, so the strength of the absorption near the edge is uncertain. If p, d or f levels of Bi and Te form a band edge, spin–orbit coupling mixes them, which can brighten a weak or forbidden transition, though not one that parity forbids, and can shrink the spread between polarisations.", "Spin–orbit coupling, which is left out, narrows the least direct gap by 0.46 eV, and may move the onsets by as much. A solar cell's efficiency could be far from this one.", "Spin–orbit coupling may invert these bands, which would make this spectrum's edge false."]}, "run_times": {"this_property": ["HSE06 single point with band energies, 2 runs (8 atoms, 147 k-points, bands at 5 k-points): 49 to 64 s each on 16 vCPUs (AMD EPYC).", "HSE06 single point (8 atoms, 147 k-points): 48 s on 16 vCPUs (AMD EPYC).", "r²SCAN single point with independent-particle optics, 2 runs (8 atoms, 384 k-points): 12 s (1 k-point for the optics, 11 empty bands) and 2.3 min (31 empty bands) on 4 vCPUs (AMD EPYC).", "Together these used 53 vCPU-minutes."]}}